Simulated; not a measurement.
{"formula": "Ca2YPt9", "space_group": "R-3m", "property": "relaxed structure and formation energy", "method": {"name": "r²SCAN", "program": "our DFT code", "known_error": "On alloys and other crystals with few anions or none in our tests, it missed measured formation enthalpies by 0.05 eV per atom and volumes by 1.5% on average. Its competing phases and elements may have used any of our builds. Put on one zero, their energies agreed within 0.13 meV per atom in nine of ten, but about one magnetic run in fifty ended in another state."}, "notes": ["A learned potential took the relaxation's first steps, and DFT finished it. No distortion of lower symmetry was looked for, except any that an order of spins or orbitals brings, so the crystal may be unstable against one.", "The values with spin–orbit coupling rest on a further run, with no atom moved. All the others leave it out. In our tests on six compounds, our DFT code and VASP differed by 0.01 eV per atom on average in the coupling's effect on the formation energy.", "The hull is built from a list of measured and predicted phases of these elements, in the same method. Most of those were relaxed by a learned potential and then loosely by DFT, which in a few left the potential's cell as it was.", "In our tests the cohesive energies of 22 transition metals missed by 0.4 eV per atom on average, and a compound carries its elements' errors in proportion.", "The states at the Fermi level are averaged over about 0.1 eV.", "A label such as Pt1 counts that element's sites, in the structure's order.", "The formation energy is relative to fcc Ca, hcp Y (ferromagnetic in r²SCAN, unlike the real metal; the moments lower that metal by about 40 meV per Y atom) and fcc Pt.", "Our list of phases has no other structure of this formula, so none was compared."], "values": {"formation_energy_eV_per_atom": -0.881, "energy_above_hull_meV_per_atom": 21, "cohesive_energy_eV_per_atom": 5.83, "band_gap_eV": 0.0, "states_at_fermi_level_per_eV_per_atom": 0.57, "unenhanced_sommerfeld_coefficient_mJ_per_K2_per_mol_of_atoms": 1.35, "density_g_per_cm3": 14.55, "volume_Å3_per_atom": 18.3, "magnetic_order": "none", "formation_energy_with_spin_orbit_eV_per_atom": -0.857, "band_gap_with_spin_orbit_eV": 0.0, "states_at_fermi_level_with_spin_orbit_per_eV_per_atom": 0.57, "dimensions_of_bonding": 3, "is_polar": false, "nearest_neighbours_Å": {"Pt–Pt": 2.65, "Ca–Pt": 3.08, "Y–Pt": 3.09}, "neighbours": {"Ca": "12 Pt (6 at 3.08, 3 at 3.16 and 3 at 3.24 Å), 3 Ca at 3.36 Å and 1 Y at 3.78 Å", "Y": "18 Pt (6 at 3.09 and 12 at 3.49 Å) and 2 Ca at 3.78 Å", "Pt1": "6 Pt at 2.69 Å and 6 Ca at 3.16 Å [icosahedron]", "Pt2": "9 Pt (3 at 2.70, 3 at 2.75 and 3 at 3.09 Å) and 3 Y at 3.09 Å", "Pt3": "7 Pt at 2.65 to 2.75 Å, 3 Ca (2 at 3.08 and 1 at 3.24 Å) and 2 Y at 3.49 Å [icosahedron]"}, "lowest_mixture_of_other_formulas": [{"formula": "CaPt3", "space_group": "R-3m", "share_of_atoms": 0.667, "formation_energy_eV_per_atom": -0.824, "structure_is_by_analogy": true}, {"formula": "YPt3", "space_group": "Pm-3m", "share_of_atoms": 0.333, "formation_energy_eV_per_atom": -1.057, "structure_is_from": "the Materials Project"}], "energy_above_that_mixture_meV_per_atom": 21}, "structure": {"cell": {"a": 5.346, "c": 26.621}, "sites": [["Ca", "6c", 0, 0, 0.1419], ["Y", "3a", 0, 0, 0], ["Pt", "3b", 0, 0, 0.5], ["Pt", "6c", 0, 0, 0.3327], ["Pt", "18h", 0.1654, 0.8346, 0.249]], "relaxed_in": "r²SCAN", "before_relaxation": {"source": "a calculated one from the Alexandria database", "space_group": "R-3m", "cell": {"a": 5.399, "c": 26.711}, "sites": [["Ca", "6c", 0, 0, 0.1417], ["Y", "3a", 0, 0, 0], ["Pt", "3b", 0, 0, 0.5], ["Pt", "6c", 0, 0, 0.3329], ["Pt", "18h", 0.1652, 0.8348, 0.2492]]}}, "notes_on_the_results": {"notes": ["No lower state came from starting with parallel spins."]}, "run_times": {"relaxation_and_ground_state": ["The learned potential PET-MAD, first guess at the structure, which DFT may not use (12 atoms): 16 s on 4 vCPUs (AMD EPYC).", "Our DFT code, r²SCAN single point, 5 runs (12 atoms): from 8 s (49 k-points, spin-polarised) to 25 s (500 k-points) on 4 vCPUs (AMD EPYC), summing to 86 s.", "Our DFT code, r²SCAN relaxation, 2 runs (12 atoms): 10 s (196 k-points, 5 steps) and 18 s (500 k-points, 4 steps) on 16 vCPUs (AMD EPYC).", "Our DFT code, r²SCAN single point with band energies (12 atoms, 242 k-points, bands at 98 k-points): 11 s on 16 vCPUs (AMD EPYC).", "Our DFT code, r²SCAN single point with density of states (12 atoms, 108 k-points, 864-point k-mesh for the density of states): 10 s on 16 vCPUs (AMD EPYC).", "Our DFT code, r²SCAN+SOC single point with density of states (12 atoms, 108 k-points, 864-point k-mesh for the density of states): 33 s on 16 vCPUs (AMD EPYC).", "Together these used 29 vCPU-minutes."]}}